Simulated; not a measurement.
{"formula": "CuMnO2F2", "space_group": "Cmmm", "property": "magnetic ground state among collinear orders", "method": {"name": "r²SCAN+U+rVV10 (U = 1.7 eV on Mn)", "program": "dft", "known_error": "On oxides and halides with a U in our tests, it told rightly whether a magnet has a net moment or is an antiferromagnet in 158 of 184, missed measured ordered moments by 0.3 μB on average, and gave an order to 10 of 11 that really have none. Its competing phases and elements may have used one too. Put on one zero, their energies agreed within 0.13 meV per atom in nine of ten, but about one magnetic run in fifty ended in another state."}, "notes": ["The moments are spins alone, and a site's is that within a sphere whose radius is about 0.4 of its atom's shortest bond.", "r²SCAN binds monovalent Cu in oxides too weakly against divalent Cu and the metal, by about 0.1 eV for each Cu atom in our test against measurement. So it makes Cu₂O unstable against CuO and Cu, though the real one is stable."], "caution": "Some of these results are doubtful; see the notes after them.", "structure": {"cell": {"a": 6.028, "b": 7.577, "c": 2.925}, "sites": [["Cu", "2a", 0, 0, 0], ["Mn", "2c", 0.5, 0, 0.5], ["O", "4h", 0.1918, 0, 0.5], ["F", "4i", 0, 0.3305, 0]], "relaxed_in": "r²SCAN+U+rVV10 (U = 1.7 eV on Mn)", "starting_structure": "a calculated one, made by putting other elements into a structure from the Materials Project or the Crystallography Open Database and relaxing it with the learned potential PET-OMat"}, "values": {"magnetic_order": "antiferromagnetic", "kind_of_order_is_decided_in_this_method": false, "net_moment_μB_per_formula_unit": 0.0, "site_moments_μB": {"Cu": [0.27, -0.27], "Mn": [3.16, -3.16]}, "list_of_orders": [{"order": "the ground state's order (spins opposed in none of the Mn–Mn pairs at 2.93 Å, all at 4.84 Å and none at 6.03 Å)", "energy_meV_per_magnetic_atom": -1.0}, {"order": "spins opposed in none of the Mn–Mn pairs at 2.93 Å, half at 4.84 Å and none at 6.03 Å", "energy_meV_per_magnetic_atom": -0.5}, {"order": "parallel spins", "energy_meV_per_magnetic_atom": 0}, {"order": "spins opposed in none of the Mn–Mn pairs at 2.93 Å, half at 4.84 Å and all at 6.03 Å", "energy_meV_per_magnetic_atom": 22}, {"order": "spins opposed in all of the Mn–Mn pairs at 2.93 Å, half at 4.84 Å and all at 6.03 Å", "energy_meV_per_magnetic_atom": 98}]}, "ground_state": {"method": "r²SCAN+U+rVV10", "program": "dft", "energy_above_hull_meV_per_atom": 111}, "notes_on_the_results": {"notes": ["By their coarse meshes of k-points, the list's energies can be several meV off.", "The magnetic order is undecided, since the lowest states are too close to rank with confidence. One of them has a net moment of 4.0 μB per formula unit, and the values are for another. Spins are parallel out to 2.92 Å, and opposed in all of the Mn–Mn pairs at 4.84 Å and in all at 5.66 Å. The spins form alternating (010) layers, 3.8 Å apart.", "This is the lowest state found from 11 collinear starts. The list's distances and energies, per Mn, are from rougher runs with fewer k-points, on the structure relaxed from parallel spins. With the two compared states relaxed and with the full k-points, this state lies 1.2 meV per Mn below parallel spins. The list leaves out further states, from +54 up.", "The electrons with a U may settle in several states, and this is the lowest that a search found in this cell.", "The crystal comes out as a metal with its U, which suits insulators: a U favours moments, and an order of charges or orbitals that would open a gap can be missed."]}}